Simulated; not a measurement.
{"formula": "MnGe2F6", "space_group": "P2_1/c", "property": "Bader charges", "method": {"name": "r²SCAN+U (U = 1.7 eV on Mn), with Bader's analysis of the density", "program": "our DFT code", "known_error": "In our tests on over 100 crystals, our DFT code's and VASP's mean charges of an element differed by 0.01 e in the median, and by about 0.3 e at most, in perchlorates, where our DFT code's match a calculation with all the electrons."}, "notes": ["A Bader charge is not an oxidation state: in a salt it's usually smaller, and in an alloy it also counts how the atoms share the space.", "Our own script averages the atoms' charges, and gives any maximum of the density on a bond between two like atoms of a non-metal or metalloid to those atoms.", "The remaining notes are on the crystal's structure and ground state.", "In our tests on five chlorides and bromides, the gap in r²SCAN with a U was up to 1.5 eV too narrow. We have tested no fluoride, whose gap may be several eV too narrow.", "r²SCAN+U can choose the wrong magnetic order, or give one to a crystal that really has none."], "caution": "The crystal's structure or ground state is in some doubt; see the notes after the results.", "structure": {"cell": {"a": 5.07, "b": 5.927, "c": 10.871, "beta": 114.17}, "sites": [["Mn", "2a", 0, 0, 0], ["Ge", "4e", 0.3469, 0.1218, 0.3456], ["F", "4e", 0.2415, 0.2132, 0.1667], ["F", "4e", 0.2378, 0.096, 0.887], ["F", "4e", 0.2825, 0.7626, 0.6087]], "relaxed_in": "r²SCAN+U (U = 1.7 eV on Mn)", "starting_structure": "a guess, made by putting other elements into another crystal's structure, and relaxing or resizing it with learned potentials"}, "values": {"mean_charges_e": {"Mn": 1.68, "Ge": 1.5, "F": -0.78}, "mean_basin_volumes_Å3": {"Mn": 10.2, "Ge": 20.8, "F": 16.1}}, "ground_state": {"method": "r²SCAN+U", "program": "our DFT code", "energy_above_hull_meV_per_atom": 44, "magnetic_order": "antiferromagnetic"}, "notes_on_the_results": {"notes": ["The remaining notes are on the crystal's structure and ground state.", "The crystal's relaxation moved far from the starting structure."]}, "run_times": {"this_property": ["Our DFT code, r²SCAN+U single point with Bader charges (18 atoms, 140 k-points, spin-polarised): 48 s on 16 vCPUs (AMD EPYC)."]}}